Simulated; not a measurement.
{"formula": "SrY5S6", "space_group": "C2/m", "property": "electric field gradients and quadrupole couplings", "method": {"name": "r²SCAN", "program": "dft", "known_error": "In our tests on 74 crystals, 83 quadrupole couplings of various elements lay typically 10% from the measured ones, and within 25% four times in five, though small ones can be far off."}, "notes": ["The gradients are for atoms at rest. Vzz is the tensor's principal value of largest size. A coupling is the size of eQVzz/h, for the isotope's tabulated quadrupole moment Q (Stone, IAEA, INDC(NDS)-0833, 2021). A site's number counts its element's sites in the structure's order."], "caution": "Some of these results are doubtful; see the notes after them.", "structure": {"cell": {"a": 6.847, "b": 11.867, "c": 6.862, "beta": 109.52}, "sites": [["Sr", "2a", 0, 0, 0], ["Y", "2d", 0, 0.5, 0.5], ["Y", "4g", 0, 0.3337, 0], ["Y", "4h", 0, 0.162, 0.5], ["S", "4i", 0.2579, 0, 0.7475], ["S", "8j", 0.2431, 0.3286, 0.7426]], "relaxed_in": "r²SCAN", "starting_structure": "a calculated one from the Alexandria database"}, "values": {"sites": {"Sr": {"Vzz_1e21_V_per_m2": -0.45, "asymmetry": 0.06, "isotope": "87Sr", "quadrupole_coupling_size_MHz": 3.34, "highest_NQR_line_MHz": 0.556}, "Y1": {"Vzz_1e21_V_per_m2": -3.4, "asymmetry": 0.16}, "Y2": {"Vzz_1e21_V_per_m2": 0.49, "asymmetry": 0.76}, "Y3": {"Vzz_1e21_V_per_m2": 1.86, "asymmetry": 0.1}, "S1": {"Vzz_1e21_V_per_m2": -1.4, "asymmetry": 0.1, "Vzz_axis": "along its bonds to Sr and Y", "isotope": "33S", "quadrupole_coupling_size_MHz": 2.35, "highest_NQR_line_MHz": 1.17}, "S2": {"Vzz_1e21_V_per_m2": -1.57, "asymmetry": 0.14, "Vzz_axis": "along its bonds to Sr and Y", "isotope": "33S", "quadrupole_coupling_size_MHz": 2.63, "highest_NQR_line_MHz": 1.32}}}, "ground_state": {"method": "r²SCAN", "program": "dft", "energy_above_hull_meV_per_atom": 27, "magnetic_order": "none"}, "notes_on_the_results": {"notes": ["By Löwdin's projections, S1's p orbital along the axis of Vzz holds 1.59 electrons, and the two across it 1.57 each on average; S2's p orbital along the axis of Vzz holds 1.60 electrons, and the two across it 1.57 each on average. These counts move charge from anions to cations, so they compare only between sites with like neighbours, and to about 0.03 electron. In our tests an imbalance of under 0.2 electron followed the gradient poorly.", "At Sr, Y1, Y2 and Y3, a coarser mesh of k-points may change the gradient by up to a quarter, or by 0.04 × 10²¹ V/m² where it is small."]}, "run_times": {"this_property": ["r²SCAN single point with electric field gradients, 2 runs (12 atoms): 11 s (360 k-points) and 20 s (768 k-points) on 16 vCPUs (AMD EPYC).", "r²SCAN single point (12 atoms, 360 k-points): 18 s on 16 vCPUs (AMD EPYC).", "Together these used 13 vCPU-minutes."]}}